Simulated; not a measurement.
{"formula": "AgCuTiS3", "space_group": "P2_1/m", "property": "relaxed structure and formation energy", "method": {"name": "r²SCAN", "program": "dft", "known_error": "On compounds other than oxides and halides in our tests, it missed measured formation enthalpies by 0.06 eV per atom and volumes by 1.6% on average. Its competing phases and elements may have used any of our builds. Put on one zero, their energies agreed within 0.13 meV per atom in nine of ten, but about one magnetic run in fifty ended in another state."}, "notes": ["The hull is built from a list of measured and predicted phases of these elements, in the same method. Most of those were relaxed by a learned potential and then loosely by DFT, which in a few left the potential's cell as it was.", "In our tests the cohesive energies of 22 transition metals missed by 0.4 eV per atom on average, and a compound carries its elements' errors in proportion.", "A label such as S1 counts that element's sites, in the structure's order.", "Our list of phases has no other structure of this formula, so none was compared.", "r²SCAN puts Cu's and Ag's filled d levels too high, so such a compound's gap is typically 0.6 to 1.1 eV too narrow, and can close."], "caution": "Some of these results are doubtful; see the notes after them.", "values": {"formation_energy_eV_per_atom": -0.836, "energy_above_hull_meV_per_atom": 40, "cohesive_energy_eV_per_atom": 4.22, "band_gap_eV": 0.35, "gap_is_direct": true, "least_direct_gap_eV": 0.35, "density_g_per_cm3": 4.78, "volume_Å3_per_atom": 18.28, "magnetic_order": "none", "dimensions_of_bonding": 3, "is_polar": false, "nearest_neighbours_Å": {"Cu–S": 2.24, "Ti–S": 2.37, "Ag–S": 2.7}, "neighbours": {"Ag": "6 S at 2.70 to 2.94 Å and 2 Ag at 3.07 Å [AgS₆ octahedron, angles 75 to 114°]", "Cu": "4 S (1 at 2.24, 1 at 2.32 and 2 at 2.36 Å), 2 Cu at 2.60 Å and 2 Ti at 2.86 Å [CuS₄ tetrahedron, angles 98 to 118°]", "Ti": "6 S (1 at 2.37, 2 at 2.39 and 3 at 2.56 Å) and 2 Cu at 2.86 Å [TiS₆ octahedron, angles 78 to 102°]", "S1": "3 Cu (1 at 2.32 and 2 at 2.36 Å), 1 Ti at 2.37 Å and 2 Ag at 2.77 Å", "S2": "1 Cu at 2.24 Å, 2 Ti at 2.39 Å and 1 Ag at 2.94 Å", "S3": "3 Ti at 2.56 Å and 3 Ag (2 at 2.70 and 1 at 2.91 Å)"}, "shortest_distances_of_other_pairs_Å": {"Ti–Ti": 3.55, "Ag–Cu": 3.68, "Ag–Ti": 3.77}, "lowest_mixture_of_other_formulas": [{"formula": "AgCu3TiS4", "space_group": "P-43m", "share_of_atoms": 0.409, "formation_energy_eV_per_atom": -0.71, "structure_is_from": "our own calculations"}, {"formula": "CuTi4S8", "space_group": "F-43m", "share_of_atoms": 0.394, "formation_energy_eV_per_atom": -1.427, "structure_is_by_analogy": true}, {"formula": "Ag2S", "space_group": "Cmcm", "share_of_atoms": 0.167, "formation_energy_eV_per_atom": -0.125, "structure_is_from": "the Materials Project"}, {"formula": "AgS2", "space_group": "Pa-3", "share_of_atoms": 0.03, "formation_energy_eV_per_atom": -0.08, "structure_is_by_analogy": true}], "energy_above_that_mixture_meV_per_atom": 40}, "structure": {"cell": {"a": 7.037, "b": 3.552, "c": 9.198, "beta": 107.45}, "sites": [["Ag", "2e", 0.1257, 0.25, 0.129], ["Cu", "2e", 0.8728, 0.25, 0.4253], ["Ti", "2e", 0.352, 0.25, 0.8056], ["S", "2e", 0.0031, 0.25, 0.6892], ["S", "2e", 0.5411, 0.25, 0.326], ["S", "2e", 0.6933, 0.25, 1.0071]], "relaxed_in": "r²SCAN", "before_relaxation": {"source": "a calculated one from the Alexandria database", "space_group": "P2_1/m", "cell": {"a": 7.674, "b": 3.533, "c": 8.691, "beta": 106.39}, "sites": [["Ag", "2e", 0.1333, 0.25, 0.1231], ["Cu", "2e", 0.8784, 0.25, 0.4301], ["Ti", "2e", 0.3414, 0.25, 0.806], ["S", "2e", 0.0158, 0.25, 0.7077], ["S", "2e", 0.5753, 0.25, 0.3449], ["S", "2e", 0.6701, 0.25, 0.9846]]}}, "notes_on_the_results": {"notes": ["DFT reaches this structure both by itself and after a learned potential has taken the relaxation's first steps. No distortion of lower symmetry was looked for, except any that an order of spins or orbitals brings, so the crystal may be unstable against one.", "With a gap as narrow as this crystal's, r²SCAN can put the wrong valley lowest, as it does in Ge.", "Through its 6 S, Ag shares edges with 4 Ag, 1 Cu and 5 Ti, and corners with 5 Cu and 3 Ti. Through its 4 S, Cu shares edges with 1 Ag, 2 Cu and 2 Ti, and corners with 5 Ag, 2 Cu (Cu–S–Cu 98°) and 1 Ti. Through its 6 S, Ti shares edges with 5 Ag, 2 Cu and 4 Ti, and corners with 3 Ag and 1 Cu.", "The formation energy is relative to fcc Ag, fcc Cu, ω-Ti (lower in r²SCAN than its usual form) and orthorhombic S₈.", "No moments survive from a start with parallel spins.", "The band gap is direct, at the zone-boundary point k = (0.5, 0, −0.5). Here k is in the reciprocal axes of the conventional cell."]}, "run_times": {"relaxation_and_ground_state": ["The learned potential PET-MAD, first guess at the structure, which DFT may not use (12 atoms): 16 s on 4 vCPUs (AMD EPYC).", "r²SCAN single point, 5 runs (12 atoms): from 8 s (60 k-points, light settings) to 31 s (168 k-points) on 4 vCPUs (AMD EPYC), summing to 95 s.", "r²SCAN single point, 2 runs (12 atoms, 240 k-points): 7 to 9 s each on 16 vCPUs (AMD EPYC).", "r²SCAN relaxation (12 atoms, 96 k-points, 8 steps): 17 s on 16 vCPUs (AMD EPYC).", "r²SCAN relaxation, 2 runs (12 atoms): 14 s (48 k-points, 2 steps) and 25 s (40 k-points, 7 steps) on 4 vCPUs (AMD EPYC).", "r²SCAN single point with band energies (12 atoms, 120 k-points, bands at 191 k-points): 11 s on 16 vCPUs (AMD EPYC).", "r²SCAN single point with band energies, 2 runs (12 atoms, 120 k-points): 18 s (bands at 28 k-points) and 29 s (bands at 11 k-points) on 4 vCPUs (AMD EPYC).", "Together these used 25 vCPU-minutes."]}}